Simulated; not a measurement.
{"formula": "Hf2ZrAu", "space_group": "P4/mmm", "property": "relaxed structure and formation energy", "method": {"name": "r²SCAN", "program": "our DFT code", "known_error": "On alloys and other crystals with few anions or none in our tests, it missed measured formation enthalpies by 0.05 eV per atom and volumes by 1.5% on average. Its competing phases and elements may have used any of our builds. Put on one zero, their energies agreed within 0.13 meV per atom in nine of ten, but about one magnetic run in fifty ended in another state."}, "notes": ["A learned potential took the relaxation's first steps, and DFT finished it. No distortion of lower symmetry was looked for, except any that an order of spins or orbitals brings, so the crystal may be unstable against one.", "The values with spin–orbit coupling rest on a further run, with no atom moved. All the others leave it out. In our tests on six compounds, our DFT code and VASP differed by 0.01 eV per atom on average in the coupling's effect on the formation energy.", "The hull is built from a list of measured and predicted phases of these elements, in the same method. Most of those were relaxed by a learned potential and then loosely by DFT, which in a few left the potential's cell as it was.", "In our tests the cohesive energies of 22 transition metals missed by 0.4 eV per atom on average, and a compound carries its elements' errors in proportion.", "The states at the Fermi level are averaged over about 0.1 eV.", "The formation energy is relative to hcp Hf, ω-Zr (lower in r²SCAN than its usual form) and fcc Au.", "Our list of phases has no other structure of this formula, so none was compared."], "structure": {"cell": {"a": 3.22, "c": 8.096}, "sites": [["Hf", "2g", 0, 0, 0.2671], ["Zr", "1c", 0.5, 0.5, 0], ["Au", "1d", 0.5, 0.5, 0.5]], "relaxed_in": "r²SCAN", "before_relaxation": {"source": "a calculated one from the Alexandria database", "space_group": "P4/mmm", "cell": {"a": 3.233, "c": 8.087}, "sites": [["Hf", "2g", 0, 0, 0.264], ["Zr", "1c", 0.5, 0.5, 0], ["Au", "1d", 0.5, 0.5, 0.5]]}}, "values": {"formation_energy_eV_per_atom": -0.294, "energy_above_hull_meV_per_atom": 62, "cohesive_energy_eV_per_atom": 5.75, "band_gap_eV": 0.0, "states_at_fermi_level_per_eV_per_atom": 0.71, "unenhanced_sommerfeld_coefficient_mJ_per_K2_per_mol_of_atoms": 1.67, "density_g_per_cm3": 12.76, "volume_Å3_per_atom": 20.99, "magnetic_order": "none", "formation_energy_with_spin_orbit_eV_per_atom": -0.309, "band_gap_with_spin_orbit_eV": 0.0, "states_at_fermi_level_with_spin_orbit_per_eV_per_atom": 0.72, "dimensions_of_bonding": 3, "is_polar": false, "nearest_neighbours_Å": {"Hf–Au": 2.96, "Hf–Zr": 3.14}, "neighbours": {"Hf": "4 Au at 2.96 Å, 4 Zr at 3.14 Å and 5 Hf (4 at 3.22 and 1 at 3.77 Å)", "Zr": "8 Hf at 3.14 Å and 4 Zr at 3.22 Å [cuboctahedron]", "Au": "8 Hf at 2.96 Å and 4 Au at 3.22 Å [cuboctahedron]"}, "lowest_mixture_of_other_formulas": [{"formula": "Hf2Au", "space_group": "I4/mmm", "share_of_atoms": 0.643, "formation_energy_eV_per_atom": -0.461, "structure_is_from": "the Materials Project"}, {"formula": "HfZr2", "space_group": "P6/mmm", "share_of_atoms": 0.214, "formation_energy_eV_per_atom": -0.03, "structure_is_from": "OQMD"}, {"formula": "Zr3Au", "space_group": "Pm-3n", "share_of_atoms": 0.143, "formation_energy_eV_per_atom": -0.375, "structure_is_from": "the Materials Project"}], "energy_above_that_mixture_meV_per_atom": 62}, "notes_on_the_results": {"notes": ["No lower state came from starting with parallel or opposed spins."]}, "run_times": {"relaxation_and_ground_state": ["The learned potential PET-MAD, first guess at the structure, which DFT may not use (4 atoms): 16 s on 4 vCPUs (AMD EPYC).", "Our DFT code, r²SCAN single point, 11 runs: from 6 s (4 atoms, 100 k-points, spin-polarised) to 25 s (8 atoms, 256 k-points, spin-polarised, light settings) on 4 vCPUs (AMD EPYC), summing to 2.5 min.", "Our DFT code, r²SCAN relaxation (4 atoms, 432 k-points, 5 steps): 15 s on 4 vCPUs (AMD EPYC).", "Our DFT code, r²SCAN relaxation (4 atoms, 2,560 k-points, 5 steps): 9 s on 16 vCPUs (AMD EPYC).", "Our DFT code, r²SCAN single point with band energies (4 atoms, 576 k-points, bands at 234 k-points): 18 s on 4 vCPUs (AMD EPYC).", "Our DFT code, r²SCAN single point with density of states (4 atoms, 2,000 k-points): 30 s on 4 vCPUs (AMD EPYC).", "Our DFT code, r²SCAN+SOC single point with density of states (4 atoms, 2,000 k-points): 21 s on 16 vCPUs (AMD EPYC).", "Together these used 23 vCPU-minutes."]}}